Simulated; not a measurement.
{"formula": "Cu3RhF8", "space_group": "C222", "property": "lattice thermal conductivity", "of": {"temperature_K": 300}, "method": {"name": "harmonic phonons by finite displacements in r²SCAN", "program": "Our DFT code for the forces and phonopy 4.13 for the interpolation, with our own scripts for the force constants and sums", "known_error": "In our tests of r²SCAN, 11 of 136 crystals with a measured structure had an imaginary mode, and in 7 crystals whose lowest mode was at 20i to 73i cm⁻¹, VASP's lay within 9 cm⁻¹ of it."}, "notes": ["The electrons are smeared by 0.15 eV, which weakens any anomaly that comes from the Fermi surface.", "The k-points can move a metal's low modes far: in our tests a denser mesh raised one by half in one metal, and made a large imaginary one real in another.", "The spectrum is that of this magnetic state, and weak moments that the real metal lacks could hide an instability.", "The remaining notes are on the crystal's structure and ground state.", "Without a U, r²SCAN can turn an insulating oxide or halide with moments into a metal.", "r²SCAN can give a metal moments that are too large, or that the real one lacks, and can choose the wrong order."], "caution": "Some of these results are doubtful; see the notes after them.", "structure": {"cell": {"a": 5.348, "b": 9.574, "c": 6.118}, "sites": [["Cu", "2a", 0, 0, 0], ["Cu", "4k", 0.25, 0.25, 0.7578], ["Rh", "2d", 0, 0, 0.5], ["F", "4g", 0, 0.2, 0], ["F", "4h", 0, 0.208, 0.5], ["F", "8l", 0.2474, 0.0104, 0.7383]], "relaxed_in": "r²SCAN", "starting_structure": "a calculated one from the Alexandria database"}, "values": {"conductivity_W_per_m_K": null}, "ground_state": {"method": "r²SCAN", "program": "our DFT code", "energy_above_hull_meV_per_atom": 128, "magnetic_order": "ferromagnetic"}, "notes_on_the_results": {"notes": ["No conductivity was calculated, since the Boltzmann equation needs every phonon to be real.", "The imaginary modes weren't calculated again with more k-points, although too few can make one where the bands are steep.", "There are imaginary modes at 6 of the 6 wavevectors that were calculated. The lowest calculated mode is 109i cm⁻¹ at Γ. It has 90% of its kinetic energy on F. F moves furthest. So in r²SCAN the crystal would distort at 0 K, but that functional can invent such a mode in a magnetic metal. In our test it gave a stable ferromagnet (hcp Co) a mode of about 250i cm⁻¹ in two codes, where PBEsol has a real one at 266 cm⁻¹."]}, "run_times": {"this_property": ["Our DFT code, r²SCAN single point, 92 runs (spin-polarised): from 20 s (12 atoms, 384 k-points) to 4.4 min (24 atoms, 192 k-points) on 16 vCPUs, summing to 2.6 h.", "phonopy, phonon spectrum and thermal properties from given force constants (12 atoms): 2 s on 4 vCPUs (AMD EPYC).", "phonopy, phonon density of states from given force constants (12 atoms): 2 s on 4 vCPUs (AMD EPYC).", "Together these used 42 vCPU-hours."]}}